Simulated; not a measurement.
{"formula": "ScInS2", "space_group": "R-3m", "property": "point defect", "of": {"defect": "Sc vacancy"}, "method": {"name": "r²SCAN supercell at one k-point, searched from several starting structures in PBEsol, corrected for its size, and set against HSE06's band edges", "program": "VASP 6.6.1, with our DFT code for the band edges and the permittivity, and pydefect 0.10.1 for the correction"}, "notes": ["Charges from +1 to −3 were calculated, in a supercell of 48 atoms whose images lie 10.8 Å apart. There, at one mean-value k-point, away from Γ, VASP relaxed 20 defect structures with PBEsol, and then, with r²SCAN, the best at each charge that the defect held. A relaxation stops, often at its first step in the second functional, once it is predicted to gain under 4 meV more in the first or 8 meV in the second, and that gain is counted. One that runs out of steps may have up to 50 meV left. The size correction (after Kumagai and Oba) uses a static permittivity of 44 to 119 by axis."], "caution": "Some of these results are doubtful; see the notes after them.", "structure": {"cell": {"a": 3.753, "c": 22.289}, "sites": [["Sc", "3a", 0, 0, 0], ["In", "3b", 0, 0, 0.5], ["S", "6c", 0, 0, 0.2691]], "relaxed_in": "r²SCAN", "starting_structure": "a calculated one from the Alexandria database"}, "values": {"stable_charges": null, "transition_levels": null, "formation_energy_with_fermi_level_at_valence_band_top_eV": null, "formation_energy_with_fermi_level_in_mid_gap_eV": null}, "ground_state": {"method": "r²SCAN", "program": "our DFT code", "energy_above_hull_meV_per_atom": 49, "magnetic_order": "none"}, "notes_on_the_results": {"notes": ["The band edges are HSE06's, by our DFT code, 0.8 eV apart. Aligned by the mean electrostatic potential, HSE06's valence-band top lies 0.18 eV below r²SCAN's, and its conduction-band bottom 0.04 eV above r²SCAN's, whose gap is 0.62 eV with the supercell's settings. Unless it is said below, a deep level stays put while those edges move, so its depth changes by that edge's shift.", "The defect's levels aren't settled, since at a charge of −3 the whole cell rearranged. Started from the same rearrangement, the perfect supercell gains nothing that matters in PBEsol, so the rearrangement is the defect's own, and reaches too far for this cell.", "The study goes on without counting those runs of the defect, so none of the numbers below is settled. That leaves no calculated state at a charge of −3, though one there may be stable. It may lie far lower, so any formation energy below may be far too high, and any charge beyond those that were calculated is a guess. As the Fermi level rises through the gap, the defect's charge goes from 0 to −1. (0/−1) is shallow: no deeper state of its hole was found, and a hydrogen-like model with a calculated band mass of 0.31 free-electron masses binds it by under 0.01 eV.", "At a charge of −1, its 6 nearest S (at first 2.60 Å away) move by up to 0.3 Å outwards and 0.7 Å inwards, and two S have formed a bond of 2.11 Å.", "Formation energy, not settled: 2.62 eV with the Fermi level in mid-gap (3.03 eV at the valence-band top and 2.20 eV at the conduction-band bottom), under the conditions of growth that favour the defect most, with a chemical potential, counted from the element at 0 K, of −3.37 eV for Sc, in equilibrium with elemental In, solid Sc₂S₃ from the Materials Project and solid InS (structure by analogy). These energies put the crystal 49 meV per atom above its competing phases of other formulas, so it is taken as level with them, which narrows the chemical potentials' range or fixes them.", "At a charge of −3 at least one starting structure didn't settle, or rearranged the whole cell, and is left out. At a charge of −1 or above, the vacancy's holes can bond the anions around it in many ways. So further starting structures brought those anions together, or moved one towards the empty site. The most promising new structures, if any, were also relaxed in r²SCAN, and count where it finds them clearly lower. A still lower one isn't ruled out.", "These further numbers aren't settled. A state at a charge of −3 isn't counted, since the whole cell rearranged. If it is counted, then by r²SCAN's own states, at +1, −1 and −3, the charge is −3 throughout the gap. The formation energy in mid-gap is then 0.26 eV, under the conditions of growth that favour the defect most.", "The remaining notes are on the crystal's structure and ground state.", "Another structure of this formula, one built by analogy with a form of TlScS₂, in space group P6_3/mmc, lies 7 meV per atom below the crystal.", "At its size, the gap in r²SCAN is typically 20 to 40% too narrow, by our tests, and can be under half the real one."], "on_the_method": {"known_error": "This sort of defect wasn't checked systematically, but donors' levels deeper than 0.1 eV were 0.4 eV from measured ones on average, and anion vacancies' 0.6 eV; formation energies were 0.5 eV off for Schottky and Frenkel pairs, nearly all in halides, and a like calculation of neutral oxygen vacancies was 0.8 eV off."}}, "run_times": {"this_property": ["Our DFT code, r²SCAN single point, 2 runs (4 atoms): 4 s (100 k-points) and 4 s (400 k-points) on 4 vCPUs (Intel Xeon).", "Our DFT code, HSE06 single point with band energies (4 atoms, 196 k-points, bands at 2 k-points): 23 s on 16 vCPUs (Intel Xeon).", "Our DFT code, r²SCAN single point with band energies (4 atoms, 256 k-points, bands at 4 k-points): 4 s on 4 vCPUs (Intel Xeon).", "Our DFT code, r²SCAN DFPT Γ-point phonons, permittivity and Born charges with their ground state (4 atoms, 196 k-points, further k-points of its own for the field's response): 45 s on 4 vCPUs (Intel Xeon).", "Our DFT code, r²SCAN DFPT Γ-point phonons with their ground state (4 atoms, 722 k-points): 26 s on 16 vCPUs (Intel Xeon).", "pydefect, finite-size charge corrections, 20 runs: 2 to 4 s each on 4 vCPUs (Intel Xeon), summing to 60 s.", "Its runs, timed or not, include those on the perfect crystal, and any on an element, but not those behind its hull of competing phases."]}}